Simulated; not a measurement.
{"formula": "CrF3", "space_group": "C2/m", "property": "refractive index and optical absorption", "method": {"name": "r²SCAN+U+rVV10 by independent particles, moved to HSE06's gap, without excitons, local fields, phonons or spin–orbit coupling", "program": "dft", "known_error": "We have no test on magnets, and in our tests on 54 other crystals with direct gaps over 1.2 eV, it missed the refractive index measured below the gap by 3% on average."}, "notes": ["In a magnet one shift for all transitions is crude, and those within an ion's own shell, which colour many such crystals, are missing. Local fields would lower the index and the absorption most for light polarised perpendicular to its layers. In our tests on four layered semiconductors, that index less the one within the layers was 0.2 to 0.6 too high, so a large birefringence may be half the real one, and a small one many times too small or of the wrong sign.", "The onsets share the error of HSE06's gap. In our tests on 44 magnetic insulators of 3d metals, HSE06 missed the measured gap, mostly an edge of absorption, by 0.7 eV on average, and was usually too wide.", "Coordinates of k are in the reciprocal axes of the conventional cell.", "The remaining notes are on the crystal's structure and ground state.", "In our tests on five chlorides and bromides, the gap in r²SCAN with a U was up to 1.5 eV too narrow. We have tested no fluoride, whose gap may be several eV too narrow.", "r²SCAN+U+rVV10 can choose the wrong magnetic order, or give one to a crystal that really has none."], "caution": "The crystal's structure or ground state is in some doubt; see the notes after the results.", "structure": {"cell": {"a": 5.118, "b": 8.85, "c": 4.678, "beta": 111.24}, "sites": [["Cr", "4g", 0, 0.1664, 0], ["F", "4i", 0.2136, 0, 0.2314], ["F", "8j", 0.243, 0.1807, 0.7699]], "relaxed_in": "r²SCAN+U+rVV10 (U = 1 eV on Cr)", "starting_structure": "a calculated one from the Open Quantum Materials Database"}, "values": {"refractive_index_at_long_wavelengths": 1.56, "electronic_permittivity": 2.44, "refractive_index_at_589_nm": 1.58, "refractive_index_at_589_nm_by_polarisation": {"perpendicular to the ab plane": 1.52, "along a": 1.6, "along b": 1.61}, "birefringence_at_long_wavelengths": 0.078, "birefringence_at_589_nm": 0.082, "abbe_number": 56, "onset_of_direct_absorption_at_1_per_μm_eV": 5.41, "onset_above_band_gap_eV": 0.11, "onset_of_direct_absorption_at_10_per_μm_eV": 8.27, "direct_absorption_at_589_nm_per_μm": 0, "efficiency_of_an_ideal_solar_cell_0.5_μm_thick_by_direct_absorption_percent": 0.0}, "measured": ["Measured on CrF3 (R-3c): refractive index 1.582 (at 589 nm, greatest principal value).", "Measured on CrF3 (R-3c): refractive index 1.568 (at 589 nm, in the basal plane).", "Measured on CrF3 (R-3c): refractive index 1.568 (at 589 nm, middle principal value).", "Measured on CrF3 (R-3c): refractive index 1.582 (at 589 nm, along c)."], "ground_state": {"method": "r²SCAN+U+rVV10", "program": "dft", "energy_above_hull_meV_per_atom": 99, "magnetic_order": "ferromagnetic", "kind_of_order_is_decided_in_this_method": false}, "notes_on_the_results": {"notes": ["Every transition is moved up by 1.79 eV, which makes the least direct gap 5.32 eV, as in HSE06. The band gap in HSE06 is 5.30 eV, and without phonons nothing is absorbed between the two.", "The transition across r²SCAN+U+rVV10's least direct gap, at a point near k = (0.7, 0, −0.26), is weak: its Kane energy 2|p|²/m is 0.03 eV, as a mean over polarisations. No transition at that point up to 3.0 eV higher has a mean Kane energy of 1 eV.", "Some polarisation reaches 1 per μm at 5.35 eV, and at 5.45 eV all of them do, a spread of 0.10 eV. The first polarisation lies nearly perpendicular to the ab plane and the last along b, 90° apart.", "Up to 12 eV, the mean ε₂, smoothed by 0.1 eV, has peaks of 0.44 at 6.2 eV, 4.7 at 9.1 eV and 4.5 at 10.4 eV.", "The remaining notes are on the crystal's structure and ground state.", "The crystal lies 99 meV per atom above another structure of this formula, a measured one (COD 2102652) in space group R-3c.", "The magnetic order is undecided, since the lowest states are too close to rank with confidence.", "The gap depends on the order: in r²SCAN+U+rVV10 and on the same k-points, another state, with opposed spins and no net moment, has a gap that is 0.10 eV wider."]}, "run_times": {"this_property": ["HSE06 single point with band energies (8 atoms, 60 k-points, bands at 8 k-points, spin-polarised): 25 s on 16 vCPUs (Intel Xeon).", "r²SCAN+U+rVV10 single point with independent-particle optics (8 atoms, 8×8×8 k-mesh, 71 bands, k·p interpolation between the k-points, spin-polarised): 28 s on 16 vCPUs (Intel Xeon).", "r²SCAN+U+rVV10 single point with independent-particle optics (8 atoms, 8×8×8 k-mesh, 1 k-point for the optics, 24 empty bands, spin-polarised): 20 s on 16 vCPUs (Intel Xeon).", "Together these used 19 vCPU-minutes."]}}